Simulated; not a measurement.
{"conductor": "WSi2 (C11b)", "grain_boundary": "asymmetric 64° boundary (7 -5 10)/(3 -1 22)", "series": ["Asymmetric high-angle grain boundaries in WSi2 (C11b)"], "method_of_the_energies": "Plane-wave PAW DFT in our DFT code, at 0 K, without vibrations or spin–orbit coupling. The periodic cell has 273 atoms, and two boundaries about 16 Å apart, which an inversion makes alike. r²SCAN relaxed its atoms (to 0.015 eV/Å, on a coarser mesh, and without the program's test for saddles) and its third vector. The energies are single points on a mesh of 18 k-points in the whole zone, in a single layer along the normal, with a Gaussian smearing of 0.15 eV extrapolated to none, and with the search for lower electronic states on. Those in PBEsol and RPBE are on r²SCAN's structures, scaled evenly to each method's own bulk volume. The plane waves fade out smoothly around 450 eV in r²SCAN, 450 eV in PBEsol and 450 eV in RPBE. The boundary's energy is the excess over the perfect crystal, strained as each grain is, on the same k-points in the plane, so that much of their error cancels.", "method_of_the_resistance": "Landauer transmission at zero bias between two semi-infinite perfect crystals, from plane-wave PAW DFT in our DFT code, in r²SCAN, PBEsol, LAK (the meta-GGA of Lebeda, Aschebrock and Kümmel) and PBEsol+SOC (with spin–orbit coupling), all on one structure. The junction's potential comes from a slab of 494 atoms, with about 20 Å or more of each crystal, k-points that span 38 Å or more, a Gaussian smearing of 0.1 eV and no search for lower electronic states. Each crystal's potential comes from a bulk run of its own. The plane waves fade out smoothly around 330 eV in r²SCAN, 330 eV in PBEsol, 570 eV in LAK and 330 eV in PBEsol+SOC. The conductance per area, G, is averaged over the electrons' energies at 300 K, with the atoms at rest, and is summed over 114 inequivalent k-points in r²SCAN, on a fixed mesh of 16×14. With G₁ and G₂ the perfect crystals' ballistic conductances, the specific resistance is 1/G − (1/G₁ + 1/G₂)/2, a formula that takes the arriving electrons' directions to be randomised. 1 fΩ m² is 10⁻¹⁵ Ω m². The junction is one boundary of the periodic cell, cut midway to the next on each side, and not relaxed again. The program's second, refined self-consistent run was left out.", "structure_found_by": "Learned potentials only proposed the structures. 4 independent searches, and one more from their best, made 9,904 trials on the learned PET-MAD-XS, many with annealing, that varied the grains' slide and the boundary's number of atoms, and exchanged unlike atoms, at the crystal's own composition. The learned PET-MAD ranked the best, and another learned potential annealed the lowest again. r²SCAN relaxed 23 candidates, and this is the lowest that ended soundly, as the relaxation's mesh ranked them. No larger repeat was tried, and the search kept the boundary to a layer about 10 Å thick.", "tests": "These tests began from our usual meshes, which have a single layer of k-points along the normal. We tested one randomly drawn high-angle boundary in each of nine conductors, in r²SCAN. Grains about 1.7 times as thick changed the energy by at most 3%. Outside MoSi2, they changed the resistance by 4% in Cu and by under 2% in the rest. In six, 18 Å of each crystal in place of 11, and a finer sum over k-points, each changed the resistance by under 1%. MoSi2's changed by 7% with a longer slab and by 2% with a finer sum. Searches twice as long, from other seeds, changed the energy by at most 1.9% for eight boundaries in elemental metals and eight in compounds, but two of their resistances by 5 and 9%. For one boundary each in CoAl, RhAl, IrAl, NiSi and NiSi2, 22 Å of each crystal in place of 15 changed the resistance by at most 0.4%, though a crystal's potential had strayed by up to 0.5 eV. On 15 ordered grain boundaries in 11 conductors, 25 Å of each crystal in the slab changed the resistance by at most 0.5%. As a second code, SIESTA with TBtrans repeated 21 of our smaller general boundaries and faults in PBEsol, on the same structures and by the same formula. Of those, 9 had guests, and all were drawn at random. Our DFT code's whole resistance differed from SIESTA's by a median 0.9%, and by at most 19%.", "lab_check": "We found no usable measurement of the resistance of a boundary or fault in such a compound. On elemental metals' clean boundaries this method missed its lab check, as in earlier studies, since real polycrystals resisted up to several times as much. These energies haven't been compared with measurements.", "geometry": {"chosen": "At random, from the boundaries with unlike planes on the two sides that fit a small periodic cell, are turned by over 15° and lie over 10° from a symmetric one. It stands for a general boundary, but isn't a draw from a real film's.", "lower grain": {"plane": "(7 -5 10)", "along_x": "[0 -2 -1]"}, "upper grain": {"plane": "(3 -1 22)", "along_x": "[-1 -3 0]"}, "disorientation_deg": 64, "that_smallest_equivalent_rotation's_axis_from_the_boundary's_normal_deg": 48, "largest_strain_of_either_grain_in_the_plane_percent": 0.32, "r²SCAN_lattice_constants_A": [3.212, 3.212, 7.804]}, "doubts": ["Some of these results are doubtful; see the notes after them."], "energy_J_m2": {"r²SCAN": 2.43, "PBEsol": 2.4, "RPBE": 2.15}, "resistance": {"r²SCAN": {"specific_resistance_fOhm_m2": 14.2, "conductance_per_fOhm_m2": 0.04771, "perfect_crystal's_ballistic_conductance_per_fOhm_m2": {"lower grain": 0.146, "upper grain": 0.151}, "percent_of_channels_reflected": {"lower grain": 67.3, "upper grain": 68.4}, "percent_that_must_reflect_for_want_of_a_channel_at_the_same_wavevector_of_this_cell": {"lower grain": 16.0, "upper grain": 19.0}, "change_in_the_resistance_on_every_other_k_point_percent": 0.3}, "PBEsol": {"specific_resistance_fOhm_m2": 13.5, "conductance_per_fOhm_m2": 0.05061, "perfect_crystal's_ballistic_conductance_per_fOhm_m2": {"lower grain": 0.156, "upper grain": 0.165}, "percent_of_channels_reflected": {"lower grain": 67.6, "upper grain": 69.3}, "percent_that_must_reflect_for_want_of_a_channel_at_the_same_wavevector_of_this_cell": {"lower grain": 15.0, "upper grain": 20.0}, "change_in_the_resistance_on_every_other_k_point_percent": -1.6}, "LAK": {"specific_resistance_fOhm_m2": 14.3, "conductance_per_fOhm_m2": 0.04672, "perfect_crystal's_ballistic_conductance_per_fOhm_m2": {"lower grain": 0.14, "upper grain": 0.142}, "percent_of_channels_reflected": {"lower grain": 66.6, "upper grain": 67.1}, "percent_that_must_reflect_for_want_of_a_channel_at_the_same_wavevector_of_this_cell": {"lower grain": 17.0, "upper grain": 18.0}, "change_in_the_resistance_on_every_other_k_point_percent": 0.8}, "PBEsol+SOC": {"specific_resistance_fOhm_m2": 13.5, "conductance_per_fOhm_m2": 0.05012, "perfect_crystal's_ballistic_conductance_per_fOhm_m2": {"lower grain": 0.151, "upper grain": 0.161}, "percent_of_channels_reflected": {"lower grain": 66.8, "upper grain": 68.9}, "percent_that_must_reflect_for_want_of_a_channel_at_the_same_wavevector_of_this_cell": {"lower grain": 16.0, "upper grain": 21.0}, "change_in_the_resistance_on_every_other_k_point_percent": -0.5}}, "its_range_across_methods_as_percent_of_their_mean": 5.7, "resistivity_that_one_such_boundary_across_a_line_every_10_nm_would_add_uOhm_cm": {"r²SCAN": 142, "PBEsol": 135, "LAK": 143, "PBEsol+SOC": 135}, "resistance_over_that_of_a_wall_that_scatters_every_electron_at_random": {"r²SCAN": 2.1, "PBEsol": 2.2, "LAK": 2.0, "PBEsol+SOC": 2.1}, "copper_by_the_same_methods": {"of": "the mean of six asymmetric high-angle grain boundaries", "specific_resistance_fOhm_m2": {"r²SCAN": 0.185, "PBEsol": 0.184, "LAK": 0.19}, "this_one's_over_that": {"r²SCAN": 77, "PBEsol": 73, "LAK": 75}}, "another_form_of_this_boundary": {"about": "In r²SCAN, the highest form on which one of the searches ended, as the relaxation's mesh ranked them.", "energy_J_m2": 2.49, "specific_resistance_fOhm_m2": 36.6}, "the_boundary": {"about": "In r²SCAN, against the perfect crystal with as many atoms. An atom is disturbed if its dozen or so nearest neighbours lie, as a root mean square, over 0.26 Å from their places on either side, where one of the wrong element counts as missing.", "repeat's_area_A2": 119.8, "excess_volume_A3_per_A2": 0.41, "disturbed_atoms_per_nm2": 40.9, "thickness_of_their_layer_A": 7.0, "change_in_pairs_within_2.92_A_per_nm2": {"Si–Si": -10.0, "Si–W": -20.9, "W–W": 0.0}, "shortest_distances_A": {"Si–Si": {"here": 2.25, "in_the_bulk": 2.58}, "Si–W": {"here": 2.38, "in_the_bulk": 2.61}, "W–W": {"here": 2.98, "in_the_bulk": 3.21}}, "roomiest_hole's_distance_to_its_atoms_A": {"here": 2.25, "in_the_bulk": 1.74}}, "structure": {"repeat_in_the_plane_A": [[10.1316, 0.0, 0.0], [-2.0605, 11.8282, 0.0]], "lower_crystal": {"fills_the_heights_below_A": 0.0, "vectors_A": [[10.1316, 0.0, 0.0], [-2.0605, 11.8282, 0.0], [4.0487, 2.0015, 0.3366]], "atoms_A": [["W", 6.053, 4.733, -2.188], ["Si", 4.027, 3.513, -1.061], ["Si", 2.03, 2.311, 0.051]]}, "atoms_between_A": [["Si", 2.021, 2.313, 0.014], ["W", 6.057, 6.912, 0.175], ["Si", -0.044, 11.521, 0.293], ["Si", 6.073, 4.312, 0.342], ["W", -0.026, 8.918, 0.544], ["Si", 6.061, 1.698, 0.559], ["Si", -0.012, 6.311, 0.735], ["W", 4.024, 10.913, 0.856], ["Si", -0.013, 3.694, 0.951], ["Si", 4.039, 8.307, 1.101], ["W", 0.003, 1.084, 1.154], ["Si", 4.035, 5.696, 1.303], ["Si", 8.083, 10.31, 1.426], ["W", 4.046, 3.085, 1.465], ["Si", 8.089, 7.694, 1.668], ["Si", 4.053, 0.491, 1.716], ["W", 8.102, 5.102, 1.829], ["Si", 8.101, 2.486, 2.024], ["Si", 1.991, 9.689, 2.031], ["W", 2.008, 7.107, 2.246], ["Si", 6.057, 11.692, 2.319], ["Si", 2.007, 4.492, 2.349], ["W", 6.062, 9.078, 2.562], ["Si", 2.03, 1.883, 2.63], ["Si", 6.075, 6.494, 2.702], ["W", -0.025, 11.087, 2.88], ["Si", 6.088, 3.87, 2.912], ["W", 6.074, 1.267, 3.098], ["Si", -0.008, 8.486, 3.133], ["Si", 0.0, 5.859, 3.358], ["Si", 4.02, 10.468, 3.429], ["W", -0.011, 3.277, 3.451], ["Si", 4.035, 7.84, 3.728], ["Si", 0.003, 0.709, 3.735], ["W", 4.041, 5.239, 3.795], ["Si", 8.083, 9.853, 4.05], ["Si", 4.057, 2.698, 4.098], ["W", 8.136, 7.246, 4.258], ["Si", 3.993, 0.077, 4.301], ["Si", 8.181, 4.623, 4.497], ["Si", 8.101, 1.997, 4.631], ["W", 1.991, 9.276, 4.66], ["Si", 1.962, 4.039, 4.793], ["W", 6.047, 11.246, 4.817], ["Si", 2.078, 6.609, 4.934], ["Si", 6.034, 5.971, 5.098], ["W", 2.017, 1.486, 5.158], ["Si", 6.118, 8.623, 5.316], ["W", 6.157, 3.397, 5.399], ["Si", 5.991, 0.769, 5.464], ["Si", -0.05, 10.809, 5.504], ["Si", 0.016, 8.004, 5.711], ["Si", 4.063, 9.801, 5.972], ["W", 0.032, 5.323, 5.993], ["Si", -0.04, 0.254, 6.138], ["W", 4.072, 7.234, 6.307], ["Si", 4.185, 2.487, 6.682], ["W", 8.097, 9.538, 6.694], ["Si", 8.204, 3.585, 6.836], ["Si", 8.196, 6.909, 6.917], ["W", 2.056, 11.782, 6.958], ["Si", 1.856, 3.711, 7.153], ["Si", 6.156, 6.046, 7.393], ["Si", 3.967, 4.903, 7.398], ["Si", 0.89, 9.577, 7.407], ["W", 7.229, 1.173, 7.451], ["W", 0.079, 2.137, 7.718], ["Si", 4.238, 10.735, 8.006], ["Si", 0.164, 7.105, 8.087], ["Si", 7.06, 11.501, 8.202], ["W", 6.043, 3.821, 8.389], ["Si", 3.147, 8.172, 8.429], ["Si", 2.183, 0.838, 8.462], ["Si", 6.178, 9.054, 8.63], ["W", 9.121, 4.887, 8.753], ["Si", 5.093, 1.538, 8.838], ["W", 2.107, 5.764, 8.906], ["Si", -1.051, 10.058, 9.061], ["Si", 8.184, 2.591, 9.269], ["Si", 2.059, 11.014, 9.39], ["W", 5.067, 6.81, 9.398], ["Si", 1.0, 3.554, 9.556], ["W", 8.174, 7.776, 9.598], ["Si", 7.165, 0.25, 9.839], ["Si", 4.082, 4.412, 9.87], ["W", 1.069, 8.663, 9.881], ["Si", 0.074, 1.135, 10.062], ["Si", 7.11, 5.423, 10.153], ["W", 4.097, 9.685, 10.303], ["Si", 3.082, 2.074, 10.425], ["Si", 0.029, 6.348, 10.537], ["W", 7.11, 10.633, 10.683], ["Si", 6.107, 3.062, 10.808], ["Si", 3.06, 7.307, 10.844], ["W", 0.012, 11.539, 10.928], ["Si", 9.148, 4.028, 11.131], ["Si", 6.123, 8.273, 11.172], ["W", 5.092, 0.707, 11.341], ["Si", 2.082, 4.968, 11.427], ["Si", -0.997, 9.206, 11.486], ["W", 8.162, 1.676, 11.709], ["Si", 5.105, 5.915, 11.78], ["Si", 2.057, 10.176, 11.848], ["W", 1.072, 2.626, 12.005], ["Si", 8.126, 6.885, 12.093], ["Si", 5.09, 11.154, 12.221], ["W", 4.08, 3.579, 12.342], ["Si", 1.045, 7.844, 12.431], ["Si", 0.052, 0.277, 12.534], ["W", 7.127, 4.548, 12.69], ["Si", 4.091, 8.791, 12.778], ["Si", 3.075, 1.235, 12.865], ["W", 0.045, 5.507, 13.011], ["Si", 7.126, 9.751, 13.112], ["Si", 6.124, 2.197, 13.229], ["W", 3.064, 6.456, 13.335], ["Si", 0.019, 10.701, 13.433], ["Si", 9.167, 3.165, 13.567], ["W", 6.113, 7.414, 13.678], ["Si", 3.051, 11.668, 13.79], ["Si", 2.056, 4.117, 13.894], ["W", -0.977, 8.364, 13.994], ["Si", 8.161, 0.802, 14.139], ["Si", 5.1, 5.07, 14.227], ["W", 2.047, 9.324, 14.327], ["Si", 1.063, 1.757, 14.465], ["Si", 8.142, 6.031, 14.558], ["W", 5.089, 10.284, 14.677], ["Si", 4.09, 2.715, 14.803], ["Si", 1.045, 6.987, 14.894], ["W", 8.131, 11.241, 15.012], ["Si", 7.131, 3.681, 15.143], ["Si", 4.079, 7.941, 15.223], ["W", 3.085, 0.366, 15.335], ["Si", 0.04, 4.639, 15.483], ["Si", 7.119, 8.9, 15.558], ["W", 6.126, 1.332, 15.685]], "upper_crystal": {"fills_the_heights_above_A": 15.747, "vectors_A": [[-10.1316, 0.0, 0.0], [2.0605, -11.8282, 0.0], [3.0367, 0.9584, 0.335]], "atoms_A": [["W", 6.126, 1.332, 15.685], ["Si", 6.128, 0.471, 18.153], ["Si", 6.131, -0.378, 20.588]]}}, "notes_on_the_results": {"doubts": ["Fewer than two of the independent searches ended on a form that r²SCAN puts within 0.03 J/m² of this one, so a lower one may well exist.", "In r²SCAN, PBEsol, LAK and PBEsol+SOC: a crystal has few channels. "]}, "run_times": ["r²SCAN relaxation of the bulk, in our DFT code (3 atoms): 50 s on 16 vCPUs (AMD EPYC).", "r²SCAN relaxation of the two strained crystals, in our DFT code (3 atoms): 37 s on one H100.", "search for the boundary's low forms, on the learned potentials PET-MAD-XS and PET-MAD, 5 runs: 6,708 to 6,756 s each on 32 vCPUs (AMD EPYC, Intel Xeon).", "anneals by molecular dynamics, and relaxations with a learned potential, and not DFT, 3 runs (273 to 282 atoms): 767 to 985 s each on one shared H100.", "r²SCAN relaxation of a form of the boundary, in our DFT code, 23 runs (273 to 282 atoms): 177 to 992 s each on 16 vCPUs (AMD EPYC, AMD EPYC 9755, AMD EPYC 9R45, Intel Xeon, Intel Xeon 6975P-C, Intel Xeon Platinum 8488C).", "r²SCAN single points of the grains' perfect crystals, in our DFT code (3 atoms): 10 s on 16 vCPUs (Intel Xeon 6975P-C).", "r²SCAN single point of the bicrystal, in our DFT code, 2 runs (273 to 276 atoms): 80 to 118 s each on one H100.", "r²SCAN single points of the grains' perfect crystals, in our DFT code (3 atoms): 13 s on one H100.", "PBEsol relaxation of the bulk, in our DFT code (3 atoms): 18 s on one H200.", "PBEsol single point of the bicrystal, in our DFT code (273 atoms): 35 s on one H100.", "PBEsol single points of the grains' perfect crystals, in our DFT code (3 atoms): 11 s on one H100.", "RPBE relaxation of the bulk, in our DFT code (3 atoms): 15 s on one H200.", "RPBE single point of the bicrystal, in our DFT code (273 atoms): 39 s on one H100.", "RPBE single points of the grains' perfect crystals, in our DFT code (3 atoms): 17 s on one H100.", "r²SCAN transmission in our DFT code, 2 runs (494 to 496 atoms): 366 to 520 s each on one H100.", "PBEsol transmission in our DFT code (494 atoms): 361 s on one H100.", "LAK transmission in our DFT code (494 atoms): 1,409 s on one H100.", "PBEsol+SOC transmission in our DFT code (494 atoms): 3,145 s on one H100."]}